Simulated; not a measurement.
{"formula": "Na2NiPd2O6", "space_group": "C2/m", "property": "band gap", "method": {"name": "HSE06, without phonons or spin–orbit coupling", "program": "dft", "known_error": "In our tests on 44 magnetic insulators of 3d metals, HSE06 missed the measured gap, mostly an edge of absorption, by 0.7 eV on average, and was usually too wide."}, "notes": ["Whether the gap is direct is judged in the zone of the magnetic cell, which is twice as large as the crystal's primitive cell and folds its bands.", "Excitations within a partly filled d shell can absorb light far below this gap.", "The remaining notes are on the crystal's structure and ground state.", "r²SCAN+U can choose the wrong magnetic order, or give one to a crystal that really has none."], "structure": {"cell": {"a": 5.215, "b": 9.115, "c": 5.631, "beta": 107.54}, "sites": [["Na", "4g", 0, 0.1628, 0], ["Ni", "2c", 0, 0, 0.5], ["Pd", "4h", 0, 0.3346, 0.5], ["O", "4i", 0.2726, 0, 0.306], ["O", "8j", 0.2327, 0.1735, 0.6951]], "relaxed_in": "r²SCAN+U (U = 2.4 eV on Ni)", "starting_structure": "a calculated one from the Alexandria database"}, "values": {"band_gap_eV": 2.71, "gap_type": "indirect", "least_direct_gap_eV": 2.75, "sizes_of_the_largest_moments_within_atomic_spheres_μB": {"Ni": 1.7}}, "ground_state": {"method": "r²SCAN+U", "program": "dft", "energy_above_hull_meV_per_atom": 0, "band_gap_eV": 1.52, "magnetic_order": "antiferromagnetic"}, "run_times": {"this_property": ["HSE06 single point with band energies (22 atoms, 32 k-points, bands at 5 k-points, spin-polarised): 76 s on 16 vCPUs (Intel Xeon)."]}}